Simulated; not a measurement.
{"formula": "Ca4AuIn", "space_group": "C2/c", "property": "plasma frequency and Fermi velocity", "method": {"name": "r²SCAN", "program": "The DFT code and BoltzTraP2 26.3.1", "known_error": "In our tests on 28 metals, its plasma frequencies missed the measured ones by 13% in the median and were mostly too high, most of all in the magnets Fe and FeSn, at 1.7 and 2.6 times the measured."}, "notes": ["BoltzTraP2 interpolated the bands from 3167 irreducible k-points. The sums over the Fermi surface are at 300 K, without spin–orbit coupling. The plasma frequency is Drude's, unscreened. All electrons are taken to have one mean free path λ, which isn't calculated. Correlations that make electrons heavier are left out."], "structure": {"cell": {"a": 9.568, "b": 14.289, "c": 6.729, "beta": 120.88}, "sites": [["Ca", "8f", 0.1191, 0.1761, 0.0817], ["Ca", "8f", 0.2066, 0.4386, 0.2872], ["Au", "4e", 0, 0.0037, 0.25], ["In", "4e", 0, 0.6339, 0.25]], "relaxed_in": "r²SCAN", "starting_structure": "a calculated one from the Alexandria database"}, "values": {"plasma_frequency_eV": 2.53, "rms_fermi_velocity_1e5_m_per_s": 3.34, "resistivity_times_mean_free_path_1e-16_ohm_m2": 28.0, "lowest_plasma_frequency_eV": 2.34, "highest_plasma_frequency_eV": 2.81, "resistivity_times_mean_free_path_along_best_axis_1e-16_ohm_m2": 24.3, "resistivity_times_mean_free_path_along_worst_axis_1e-16_ohm_m2": 30.5}, "ground_state": {"method": "r²SCAN", "program": "dft", "energy_above_hull_meV_per_atom": 77, "magnetic_order": "none"}, "notes_on_the_results": {"notes": ["The plasma frequency is 2.81 eV at 13° from [10−1], 2.42 at 9° from [101] and 2.34 along b, with a root mean square of 2.53. On their own k-mesh, these sums have 0.72 states per eV and atom at the Fermi level.", "The resistivity times λ is 24.3 × 10⁻¹⁶ Ω m² at 2° from [10−1], 30.2 along b and 30.5 at 21° from [101], with a harmonic mean of 28.0."]}, "run_times": {"this_property": ["r²SCAN single point with band energies, 10 runs (12 atoms, 120 k-points): from 18 s (bands at 63 k-points) to 2.5 min (bands at 1,583 k-points) on 16 vCPUs (Intel Xeon), summing to 9.5 min.", "BoltzTraP2, band interpolation and Boltzmann transport, 4 runs (12 atoms): from 3 s (8 bands, 63 irreducible k-points) to 8 s (8 bands, 1,109 irreducible k-points) on 4 vCPUs (AMD EPYC), summing to 17 s.", "BoltzTraP2, band interpolation and Boltzmann transport (12 atoms, 8 bands, 3,167 irreducible k-points): 24 s on 32 vCPUs (AMD EPYC).", "Together these used 2.8 vCPU-hours."]}}